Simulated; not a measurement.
{"formula": "Mg4In2Bi", "space_group": "Cmcm", "property": "relaxed structure and formation energy", "method": {"name": "r²SCAN", "program": "dft", "known_error": "On alloys and other crystals with few anions or none in our tests, it missed measured formation enthalpies by 0.05 eV per atom and volumes by 1.5% on average. Its competing phases and elements may have used any of our builds. Put on one zero, their energies agreed within 0.13 meV per atom in nine of ten, but about one magnetic run in fifty ended in another state."}, "notes": ["A learned potential took the relaxation's first steps, and DFT finished it. No distortion of lower symmetry was looked for, except any that an order of spins or orbitals brings, so the crystal may be unstable against one.", "The values with spin–orbit coupling rest on a further run, with no atom moved. All the others leave it out.", "The hull is built from a list of measured and predicted phases of these elements, in the same method. Most of those were relaxed by a learned potential and then loosely by DFT, which in a few left the potential's cell as it was.", "Without spin–orbit coupling, which lowers free atoms of Tl, Pb, Bi and Po, the cohesive energy is too high.", "The states at the Fermi level are averaged over about 0.1 eV.", "A label such as Mg1 counts that element's sites, in the structure's order.", "The formation energy is relative to hcp Mg, tetragonal In and rhombohedral Bi.", "Our list of phases has no other structure of this formula, so none was compared."], "values": {"formation_energy_eV_per_atom": -0.075, "energy_above_hull_meV_per_atom": 127, "cohesive_energy_eV_per_atom": 2.06, "band_gap_eV": 0.0, "states_at_fermi_level_per_eV_per_atom": 0.37, "unenhanced_sommerfeld_coefficient_mJ_per_K2_per_mol_of_atoms": 0.86, "density_g_per_cm3": 5.05, "volume_Å3_per_atom": 25.19, "magnetic_order": "none", "formation_energy_with_spin_orbit_eV_per_atom": -0.067, "band_gap_with_spin_orbit_eV": 0.0, "states_at_fermi_level_with_spin_orbit_per_eV_per_atom": 0.38, "dimensions_of_bonding": 3, "is_polar": false, "nearest_neighbours_Å": {"Mg–In": 2.94, "Mg–Bi": 3.06}, "neighbours": {"Mg1": "4 In at 3.03 Å, 6 Mg (2 at 3.44 and 4 at 3.62 Å) and 2 Bi at 3.76 Å [distorted cuboctahedron]", "Mg2": "2 In at 2.94 Å, 2 Bi at 3.13 Å and 6 Mg (4 at 3.25 and 2 at 3.44 Å)", "Mg3": "3 In (1 at 2.96 and 2 at 3.06 Å), 2 Bi at 3.06 Å and 7 Mg at 3.16 to 3.62 Å [cuboctahedron]", "In": "6 Mg at 2.94 to 3.06 Å and 4 In (2 at 3.17 and 2 at 3.44 Å)", "Bi": "8 Mg (4 at 3.06, 2 at 3.13 and 2 at 3.76 Å) and 2 Bi at 3.44 Å [1 more Mg at 4.24 Å]"}, "lowest_mixture_of_other_formulas": [{"formula": "MgIn", "space_group": "P4/mmm", "share_of_atoms": 0.429, "formation_energy_eV_per_atom": -0.136, "structure_is_from": "the Materials Project"}, {"formula": "Mg3Bi2", "space_group": "Ia-3", "share_of_atoms": 0.357, "formation_energy_eV_per_atom": -0.324, "structure_is_from": "the Materials Project"}, {"formula": "Mg2In", "space_group": "P-62m", "share_of_atoms": 0.214, "formation_energy_eV_per_atom": -0.13, "structure_is_from": "the Materials Project"}], "energy_above_that_mixture_meV_per_atom": 127}, "structure": {"cell": {"a": 3.443, "b": 13.707, "c": 14.947}, "sites": [["Mg", "4a", 0, 0, 0], ["Mg", "4c", 0, 0.3361, 0.25], ["Mg", "8f", 0, 0.3289, 0.6442], ["In", "8f", 0, 0.3276, 0.0537], ["Bi", "4c", 0, 0.0269, 0.25]], "relaxed_in": "r²SCAN", "before_relaxation": {"source": "a calculated one from the Alexandria database", "space_group": "Cmcm", "cell": {"a": 3.422, "b": 13.884, "c": 15.079}, "sites": [["Mg", "4a", 0, 0, 0], ["Mg", "4c", 0, 0.3224, 0.25], ["Mg", "8f", 0, 0.3369, 0.643], ["In", "8f", 0, 0.3283, 0.0568], ["Bi", "4c", 0, 0.016, 0.25]]}}, "notes_on_the_results": {"notes": ["No moments survive from a start with parallel spins."]}, "run_times": {"relaxation_and_ground_state": ["The learned potential PET-MAD, first guess at the structure, which DFT may not use (14 atoms): 13 s on 4 vCPUs (AMD EPYC).", "r²SCAN single point, 2 runs (14 atoms): 31 s (96 k-points, light settings) and 56 s (40 k-points, spin-polarised) on 4 vCPUs (Intel Xeon).", "r²SCAN single point, 2 runs (14 atoms): 8 s (324 k-points) and 8 s (96 k-points, spin-polarised, light settings) on 16 vCPUs (AMD EPYC).", "r²SCAN relaxation, 2 runs (14 atoms): 27 s (324 k-points, 4 steps) and 43 s (225 k-points, 6 steps) on 16 vCPUs (Intel Xeon).", "r²SCAN single point with band energies (14 atoms, 160 k-points, bands at 124 k-points): 17 s on 16 vCPUs (AMD EPYC).", "r²SCAN single point with density of states (14 atoms, 54 k-points, 432-point k-mesh for the density of states): 8 s on 16 vCPUs (AMD EPYC).", "r²SCAN+SOC single point with density of states (14 atoms, 54 k-points, 432-point k-mesh for the density of states): 39 s on 16 vCPUs (Intel Xeon).", "Together these used 47 vCPU-minutes."]}}